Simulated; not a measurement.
{"formula": "NiCo5O12", "space_group": "P-1", "property": "orbital make-up of the electronic states", "method": {"name": "r²SCAN+U+rVV10 (U = 2.4 eV on Ni and 2.3 eV on Co), with Löwdin's projections of the states", "program": "our DFT code", "known_error": "In our tests on eleven compounds of Cr to Ni, VASP's U, which acts on other orbitals than our DFT code's, gave the d states 1 to 9 points more of the valence edge, in one made the lowest empty state another band's, and moved the d states' centre up by up to 0.4 eV and the anion's p down by up to 0.6 in the five where those were compared, while another choice of orbitals often changes a share by 10 to 60% of itself."}, "notes": ["Our DFT code projects the states on free atoms' orbitals, made orthogonal by Löwdin's method, and our own script averages over energy, so counts and shares are approximate.", "A shell's centre is the mean energy of the middle 80% of its filled states, over all its element's atoms, and its marks are the means around their 10% and 90% points. Its count includes its share of the bonds, so a formally empty shell has one too.", "What a shell has below the lowest energy that is counted, as in the 2s bands of N, O and F, is left out, so its count can be short.", "Energies are from the valence-band top, and states are counted down to −12 eV. A shell may have gaps between its marks, so its centre is a mean and needn't be a level. Weight in a distant band can pull a mark far out, and the centre too.", "The U lowers the filled states of the shell that it acts on and raises the empty ones, so these figures depend on its size.", "The shares of the highest filled and the lowest empty state are means over any states that are degenerate with them. Those within 0.3 eV can differ, since a flatter band nearby can outweigh that state.", "The rest of the states lies in shells that aren't named, such as most elements' outer s, or in no orbital, as between the atoms. Most metals' empty p shells aren't projected on, so their neighbours' counts and shares take in part of that weight.", "The remaining notes are on the crystal's structure and ground state.", "The crystal's structure is within 0.1 Å of space group C2/m.", "In our tests on oxides, the gap in r²SCAN with a U missed measured ones by 0.5 eV on average, and was about as often too wide as too narrow.", "r²SCAN+U+rVV10 can choose the wrong magnetic order, or give one to a crystal that really has none.", "With a U, an order of the d orbitals can distort a crystal far more than it really does."], "caution": "The crystal's structure or ground state is in some doubt; see the notes after the results.", "structure": {"cell": {"a": 4.837, "b": 4.837, "c": 8.832, "alpha": 79.57, "beta": 84.75, "gamma": 60.48}, "sites": [["Ni", "1a", 0, 0, 0], ["Co", "1g", 0, 0.5, 0.5], ["Co", "2i", 0.3335, 0.3335, 0], ["Co", "2i", 0.3333, 0.8334, 0.5], ["O", "2i", 0.0002, 0.8689, 0.3927], ["O", "2i", 0.0005, 0.7025, 0.8932], ["O", "2i", 0.3302, 0.6339, 0.1076], ["O", "2i", 0.3331, 0.0351, 0.8932], ["O", "2i", 0.333, 0.4645, 0.6074], ["O", "2i", 0.3336, 0.2022, 0.3926]], "relaxed_in": "r²SCAN+U+rVV10 (U = 2.4 eV on Ni and 2.3 eV on Co)", "starting_structure": "a calculated one from the Materials Project"}, "values": {"filled_shells": {"Ni 3d": {"electrons_per_atom": 7.9, "centre_eV": -3.64, "lower_mark_eV": -5.9, "upper_mark_eV": -1.4}, "Co 3d": {"electrons_per_atom": 6.9, "centre_eV": -3.55, "lower_mark_eV": -6.0, "upper_mark_eV": -1.0}, "O 2p": {"electrons_per_atom": 4.8, "centre_eV": -3.04, "lower_mark_eV": -5.9, "upper_mark_eV": -0.6}}, "shares_within_0.3_eV_of_the_valence_band_top_percent": {"O 2p": 83, "Co 3d": 15, "Ni 3d": 1, "the rest": 1}, "shares_within_0.3_eV_of_the_conduction_band_bottom_percent": {"Co 3d": 71, "O 2p": 17, "Ni 3d": 9, "the rest": 2}, "shares_of_the_highest_filled_state_percent": {"O 2p": 93, "Co 3d": 5, "the rest": 1}, "shares_of_the_lowest_empty_state_percent": {"Co 3d": 93, "O 2p": 6, "the rest": 2}}, "ground_state": {"method": "r²SCAN+U+rVV10", "program": "our DFT code", "energy_above_hull_meV_per_atom": 193, "magnetic_order": "antiferromagnetic"}, "notes_on_the_results": {"notes": ["The remaining notes are on the crystal's structure and ground state.", "The crystal's relaxation began in space group C2/m with 18 atoms in the primitive cell, and didn't keep that symmetry.", "The electrons with a U may settle in several states, and this is the lowest that a search found in this cell."]}, "run_times": {"this_property": ["Our DFT code, r²SCAN+U+rVV10 single point with density of states (36 atoms, 72 k-points, 588-point k-mesh for the density of states, spin-polarised): 3.7 min on 16 vCPUs (AMD EPYC)."]}}